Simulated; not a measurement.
{"formula": "SrScPd2Al4", "space_group": "Amm2", "property": "electric field gradients and quadrupole couplings", "method": {"name": "r²SCAN", "program": "our DFT code", "known_error": "In our tests on 74 crystals, 83 quadrupole couplings of various elements lay typically 10% from the measured ones, and within 25% four times in five, though small ones can be far off."}, "notes": ["The gradients are for atoms at rest. Vzz is the tensor's principal value of largest size. A coupling is the size of eQVzz/h, for the isotope's tabulated quadrupole moment Q (Stone, IAEA, INDC(NDS)-0833, 2021). A site's number counts its element's sites in the structure's order."], "caution": "Some of these results are doubtful; see the notes after them.", "structure": {"cell": {"a": 7.162, "b": 4.249, "c": 10.163}, "sites": [["Sr", "2a", 0, 0, 0], ["Sc", "2b", 0.5, 0, 0.1277], ["Pd", "2a", 0, 0, 0.2785], ["Pd", "2b", 0.5, 0, 0.8523], ["Al", "4c", 0.2076, 0, 0.714], ["Al", "4c", 0.3141, 0, 0.4078]], "relaxed_in": "r²SCAN", "starting_structure": "a calculated one from the Open Quantum Materials Database"}, "values": {"sites": {"Sr": {"Vzz_1e21_V_per_m2": 4.04, "asymmetry": 0.66, "isotope": "87Sr", "quadrupole_coupling_size_MHz": 29.8, "highest_NQR_line_MHz": 4.79}, "Sc": {"Vzz_1e21_V_per_m2": -3.64, "asymmetry": 0.87, "isotope": "45Sc", "quadrupole_coupling_size_MHz": 19.4, "highest_NQR_line_MHz": 3.82}, "Pd1": {"Vzz_1e21_V_per_m2": 9.41, "asymmetry": 0.23, "isotope": "105Pd", "quadrupole_coupling_size_MHz": 150, "highest_NQR_line_MHz": 44.6}, "Pd2": {"Vzz_1e21_V_per_m2": -4.29, "asymmetry": 0.28, "isotope": "105Pd", "quadrupole_coupling_size_MHz": 68.5, "highest_NQR_line_MHz": 20.2}, "Al1": {"Vzz_1e21_V_per_m2": 1.65, "asymmetry": 0.65, "Vzz_axis": "at 68° to its shortest bond (to Pd)", "isotope": "27Al", "quadrupole_coupling_size_MHz": 5.85, "highest_NQR_line_MHz": 1.64}, "Al2": {"Vzz_1e21_V_per_m2": 2.23, "asymmetry": 0.01, "Vzz_axis": "along c", "isotope": "27Al", "quadrupole_coupling_size_MHz": 7.92, "highest_NQR_line_MHz": 2.37}}}, "ground_state": {"method": "r²SCAN", "program": "our DFT code", "energy_above_hull_meV_per_atom": 91, "magnetic_order": "none"}, "notes_on_the_results": {"notes": ["By Löwdin's projections, Al1's p orbital along the axis of Vzz holds 0.71 electrons, and the two across it 0.78 each on average; Al2's p orbital along the axis of Vzz holds 0.73 electrons, and the two across it 0.80 each on average. These counts move charge from anions to cations, so they compare only between sites with like neighbours, and to about 0.03 electron. In our tests an imbalance of under 0.2 electron followed the gradient poorly.", "The gradient at Pd1 and Pd2 is what is left of large parts that cancel. In our repeats of gradients over 0.3 × 10²¹ V/m² that passed our other checks, our DFT code's and VASP's sizes differed by over a quarter at 3 of 36 sites of Pd and 12 of 55 of Pt.", "At Sr, Sc, Pd1 and Pd2, a coarser mesh of k-points may change the gradient by up to a quarter, or by 0.04 × 10²¹ V/m² where it is small.", "Where the asymmetry is near 1, Vzz's sign and axis say little."]}, "run_times": {"this_property": ["Our DFT code, r²SCAN single point with electric field gradients, 2 runs (8 atoms): 14 s (1,344 k-points) and 18 s (2,700 k-points) on 16 vCPUs.", "Our DFT code, r²SCAN single point (8 atoms, 600 k-points): 22 s on 4 vCPUs (AMD EPYC).", "Together these used 10 vCPU-minutes."]}}